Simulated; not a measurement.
{"formula": "PbF2", "space_group": "Fm-3m", "property": "the optical frequencies, with the atoms that move in each", "method": {"name": "lattice dynamics at Γ, starting from the crystal as relaxed in AM05", "program": "VASP 6.6.1", "run_in": "AM05", "as_run": ["VASP calculated the vibrations at Γ from displacements in AM05, for the relaxed crystal."], "in_general": "The harmonic frequencies at the zone centre of the primitive cell are calculated in the ground state's own method and magnetic order, for a metal or an insulator. They leave out the longitudinal shift, anharmonicity and the rest of the zone, so they can't show that a crystal is stable. Against 15 or more crystals' measurements, r²SCAN's and HSE06's highest frequency was typically 2 or 3% off, more if soft. Our DFT code gives the force constants, or VASP the forces on displaced atoms, from which our own scripts take them. The scripts impose the crystal's symmetry and the acoustic sum rule, and find the modes."}, "notes": ["VASP calculated the vibrations at Γ from displacements in AM05, for the relaxed crystal."], "values": {"lowest_optical_vibration_at_Γ_in_cm⁻¹": 97, "highest_vibration_at_Γ_without_the_longitudinal_shift_in_cm⁻¹": 242}, "structure": {"cell": {"a": 5.932}, "sites": [["Pb", "4a", 0, 0, 0], ["F", "8c", 0.25, 0.25, 0.25]], "relaxed_in": "AM05", "starting_structure": "a measured one from the Crystallography Open Database"}, "notes_on_the_results": {"notes": ["Optical vibrations at Γ in cm⁻¹, each with the element that has the largest share of its kinetic energy: 97 (×3, 85% F), 242 (×3, 100% F). In a polar crystal these are the transverse frequencies.", "Each element's frequency in cm⁻¹, if one of its atoms moved in every primitive cell, all in step, with the other atoms held, as a root mean square over sites and directions: Pb 38 and F 182. The root mean square of all the frequencies at Γ, with the three acoustic ones as zero, is 151 cm⁻¹."]}, "run_times": {"this_calculation": ["VASP, AM05 forces in one displaced cell for Γ phonons, 2 runs (3 atoms, 6×6×6 k-mesh): 25 to 27 s each on 16 vCPUs (AMD EPYC)."]}}